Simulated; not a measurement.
{"formula": "LaSc2Au3", "space_group": "P4/mmm", "property": "Bader charges", "method": {"name": "r²SCAN, with Bader's analysis of the density", "program": "our DFT code", "known_error": "In our tests on over 100 crystals, our DFT code's and VASP's mean charges of an element differed by 0.01 e in the median, and by about 0.3 e at most, in perchlorates, where our DFT code's match a calculation with all the electrons."}, "notes": ["Sites are numbered by element in the order of the structure's list, and are given only where an element's atoms differ by 0.05 e or more.", "A Bader charge is not an oxidation state: in a salt it's usually smaller, and in an alloy it also counts how the atoms share the space.", "Our own script averages the atoms' charges, and gives any maximum of the density on a bond between two like atoms of a non-metal or metalloid to those atoms.", "Electrons between the atoms, as in an electride, count as an atom's unless the density has a maximum there.", "The values leave out spin–orbit coupling."], "caution": "The crystal's structure or ground state is in some doubt; see the notes after the results.", "structure": {"cell": {"a": 3.477, "c": 10.656}, "sites": [["La", "1a", 0, 0, 0], ["Sc", "2g", 0, 0, 0.3455], ["Au", "1d", 0.5, 0.5, 0.5], ["Au", "2h", 0.5, 0.5, 0.2081]], "relaxed_in": "r²SCAN", "starting_structure": "a calculated one from the Alexandria database"}, "values": {"mean_charges_e": {"La": 1.34, "Sc": 1.66, "Au": -1.55}, "charges_of_unlike_sites_e": {"Au1": -1.59, "Au2": -1.54}, "mean_basin_volumes_Å3": {"La": 22.7, "Sc": 10.9, "Au": 28.1}}, "ground_state": {"method": "r²SCAN", "program": "our DFT code", "energy_above_hull_meV_per_atom": 29, "magnetic_order": "ferromagnetic", "kind_of_order_is_decided_in_this_method": false}, "notes_on_the_results": {"notes": ["The remaining notes are on the crystal's structure and ground state.", "The magnetic order is undecided, since the lowest states are too close to rank with confidence. DFT often gives a metal weak moments that the real one lacks, so this one's may not be real."]}, "run_times": {"this_property": ["Our DFT code, r²SCAN single point with Bader charges (6 atoms, 784 k-points, spin-polarised): 69 s on 4 vCPUs (AMD EPYC)."]}}